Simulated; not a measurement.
{"formula": "NbRuPd2", "space_group": "P4/mmm", "property": "Bader charges", "method": {"name": "r²SCAN, with Bader's analysis of the density", "program": "our DFT code", "known_error": "In our tests on over 100 crystals, our DFT code's and VASP's mean charges of an element differed by 0.01 e in the median, and by about 0.3 e at most, in perchlorates, where our DFT code's match a calculation with all the electrons."}, "notes": ["A Bader charge is not an oxidation state: in a salt it's usually smaller, and in an alloy it also counts how the atoms share the space.", "Our own script averages the atoms' charges, and gives any maximum of the density on a bond between two like atoms of a non-metal or metalloid to those atoms.", "Electrons between the atoms, as in an electride, count as an atom's unless the density has a maximum there."], "values": {"mean_charges_e": {"Nb": 1.43, "Ru": -0.38, "Pd": -0.52}, "mean_basin_volumes_Å3": {"Nb": 12.6, "Ru": 16.0, "Pd": 15.6}}, "structure": {"cell": {"a": 3.832, "c": 4.069}, "sites": [["Nb", "1a", 0, 0, 0], ["Ru", "1c", 0.5, 0.5, 0], ["Pd", "2e", 0, 0.5, 0.5]], "relaxed_in": "r²SCAN", "starting_structure": "a calculated one from the Alexandria database"}, "ground_state": {"method": "r²SCAN", "program": "our DFT code", "energy_above_hull_meV_per_atom": 63, "magnetic_order": "none"}, "run_times": {"this_property": ["Our DFT code, r²SCAN single point with Bader charges (4 atoms, 3,528 k-points): 20 s on 4 vCPUs (AMD EPYC)."]}}